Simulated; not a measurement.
{"formula": "CaPuBr6", "space_group": "R-3", "property": "orbital make-up of the electronic states", "method": {"name": "r²SCAN+U (U = 1 eV on Pu), with Löwdin's projections of the states", "program": "dft", "known_error": "We haven't tested it with a U on an f shell, and without a U another choice of orbitals often changes a share by 10 to 60% of itself, and typically moves a centre by 0.1 eV, or by 0.3 for an early metal's d and 0.7 for a metal's p."}, "notes": ["The DFT code projects the states on free atoms' orbitals, made orthogonal by Löwdin's method, and our own script averages over energy, so counts and shares are approximate.", "A shell's centre is the mean energy of the middle 80% of its filled states, over all its element's atoms, and its marks are the means around their 10% and 90% points. Its count includes its share of the bonds, so a formally empty shell has one too.", "Energies are from the valence-band top, and states are counted down to −12 eV, or −17 for Pu 6d and Br 4p. A shell may have gaps between its marks, so its centre is a mean and needn't be a level. Weight in a distant band can pull a mark far out, and the centre too.", "The U lowers the filled states of the shell that it acts on and raises the empty ones, so these figures depend on its size.", "In reality the 5f states of Pu are much changed by spin–orbit coupling and by correlation, which are left out, so their figures are only a rough guide.", "The shares of the highest filled and the lowest empty state are means over any states that are degenerate with them. Those within 0.3 eV can differ, since a flatter band nearby can outweigh that state.", "The rest of the states lies in shells that aren't named, such as most elements' outer s, or in no orbital, as between the atoms. Most metals' empty p shells aren't projected on, so their neighbours' counts and shares take in part of that weight.", "The empty d shell of Ca is projected on for the shares, and not for the counts.", "The d shells of Ca and Pu are wide enough to take in part of the neighbours' states, so their weight in the filled states can be too high.", "These states are calculated without spin–orbit coupling, which would split Br 4p.", "The remaining notes are on the crystal's structure and ground state.", "r²SCAN+U can choose the wrong magnetic order, or give one to a crystal that really has none."], "caution": "The crystal's structure or ground state is in some doubt; see the notes after the results.", "structure": {"cell": {"a": 6.935, "c": 19.76}, "sites": [["Ca", "3a", 0, 0, 0], ["Pu", "3b", 0, 0, 0.5], ["Br", "18f", -0.008, 0.3185, 0.5827]], "relaxed_in": "r²SCAN+U (U = 1 eV on Pu)", "starting_structure": "a calculated one from the Alexandria database"}, "values": {"filled_shells": {"Pu 6d": {"electrons_per_atom": 2.2, "centre_eV": null, "lower_mark_eV": null, "upper_mark_eV": -1.2}, "Pu 5f": {"electrons_per_atom": 4.9, "centre_eV": -1.86, "lower_mark_eV": -2.5, "upper_mark_eV": -0.6}, "Br 4p": {"electrons_per_atom": 5.4, "centre_eV": -1.3, "lower_mark_eV": -2.5, "upper_mark_eV": -0.4}}, "shares_within_0.3_eV_of_the_valence_band_top_percent": {"Br 4p": 90, "Pu 5f": 8, "Ca 3d": 1, "Pu 6d": 1, "the rest": 1}, "shares_within_0.3_eV_of_the_conduction_band_bottom_percent": {"Pu 5f": 81, "Br 4p": 17, "Ca 3d": 1, "the rest": 1}, "shares_of_the_highest_filled_state_percent": {"Br 4p": 72, "Pu 5f": 27, "the rest": 1}, "shares_of_the_lowest_empty_state_percent": {"Pu 5f": 94, "Br 4p": 5, "the rest": 1}, "other_spins_edge_below_the_valence_band_top_eV": 0.25, "other_spins_edge_above_the_conduction_band_bottom_eV": 1.24, "top_and_bottom_have_opposite_spins": false}, "ground_state": {"method": "r²SCAN+U", "program": "dft", "energy_above_hull_meV_per_atom": 23, "magnetic_order": "ferromagnetic", "kind_of_order_is_decided_in_this_method": false}, "notes_on_the_results": {"notes": ["Part of Pu 6d lies far down, among the s bands, which pull its lower mark down to −13.6 eV, and can pull its centre too, which comes out at −4.15 eV, so neither is given as a value.", "The remaining notes are on the crystal's structure and ground state.", "The ground state's moments on plutonium are the spins alone, without the orbital moments that spin–orbit coupling brings. The real moments on plutonium, and their order, may be quite different, or they may vanish.", "The magnetic order is undecided, since the lowest states are too close to rank with confidence.", "The gap depends on the order: in r²SCAN+U and on the same k-points, another state, with opposed spins and no net moment, has a gap that is 0.10 eV wider.", "The electrons with a U may settle in several states, and this is the lowest that a search found in this cell."]}, "run_times": {"this_property": ["r²SCAN+U single point with density of states, 2 runs (8 atoms, 5×5×5 k-mesh, 10×10×10 k-mesh for the density of states, spin-polarised): 46 to 65 s each on 16 vCPUs (Intel Xeon).", "Of these, the runs added for the analysis of the shells (methods run: r²SCAN+U) used 17 vCPU-minutes.", "Of these, the runs added for the analysis of the band edges (methods run: r²SCAN+U) used 12 vCPU-minutes.", "A calculation may also rest on runs that weren't added for it."]}}